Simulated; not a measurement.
{"formula": "Co2PdRhO6", "space_group": "R3", "property": "infrared spectrum", "method": {"name": "r²SCAN+U (U = 2.3 eV on Co), from the harmonic vibrations at Γ and the Born charges, with those charges from Berry phases, and with the electronic permittivity in HSE06", "program": "dft", "known_error": "In our tests of r²SCAN on 200 measured infrared and Raman lines of 41 crystals, half of the frequencies were within 1.6% and nine in ten within 7%, soft ones worst, but no intensity was compared with a measurement; none of those tests was on a magnet."}, "notes": ["In our tests HSE06's electronic permittivity was 5% below the measured one in MnO, and 7 to 25% below PBEsol+U's in four oxides.", "By symmetry, the optical modes are 9A + 9E, seen in both Raman and infrared spectra.", "Only a few kinds of bond are examined in naming a mode's motion, so it may also stretch others.", "The lines are at their harmonic, transverse frequencies. Stability away from Γ wasn't calculated. Intensities are areas, averaged over directions and for a mole of the formula as it's written. A relative one has the largest as 100. Brackets give the direction of the field that is absorbed. Only the main shares of the kinetic energy are given.", "The remaining notes are on the crystal's structure and ground state.", "In our tests on oxides, the gap in r²SCAN with a U missed measured ones by 0.5 eV on average, and was about as often too wide as too narrow.", "r²SCAN+U can choose the wrong magnetic order, or give one to a crystal that really has none."], "structure": {"cell": {"a": 5.053, "c": 13.584}, "sites": [["Co", "3a", 0, 0, 0], ["Co", "3a", 0, 0, 0.4866], ["Pd", "3a", 0, 0, 0.1952], ["Rh", "3a", 0, 0, 0.6893], ["O", "9b", 0.0001, 0.706, 0.0893], ["O", "9b", 0.0128, 0.3653, 0.2632]], "relaxed_in": "r²SCAN+U (U = 2.3 eV on Co)", "starting_structure": "a calculated one from the Alexandria database"}, "values": {"infrared_active_lines": 18, "strongest_line_cm-1": 610, "its_intensity_km_per_mol": 975, "total_intensity_km_per_mol": 3762, "highest_polar_longitudinal_frequency_cm-1": 638, "lines": [{"frequency_cm-1": 171, "symmetry": "A (∥ c)", "relative_intensity": 0, "raman_active": true, "kinetic_energy": "Co 72%, Pd 23%"}, {"frequency_cm-1": 235, "symmetry": "E (⊥ c)", "relative_intensity": 13, "raman_active": true, "kinetic_energy": "Co 64%, Rh 29%"}, {"frequency_cm-1": 253, "symmetry": "A (∥ c)", "relative_intensity": 22, "raman_active": true, "kinetic_energy": "Rh 60%, Co 26%"}, {"frequency_cm-1": 254, "symmetry": "E (⊥ c)", "relative_intensity": 1, "raman_active": true, "kinetic_energy": "Pd 61%, Co 25%"}, {"frequency_cm-1": 327, "symmetry": "E (⊥ c)", "relative_intensity": 0, "raman_active": true, "kinetic_energy": "Co 49%, O 28%, Rh 23%"}, {"frequency_cm-1": 338, "symmetry": "A (∥ c)", "relative_intensity": 12, "raman_active": true, "kinetic_energy": "Co 40%, Pd 38%, O 21%"}, {"frequency_cm-1": 392, "symmetry": "E (⊥ c)", "relative_intensity": 5, "raman_active": true, "kinetic_energy": "O 77%, Co 17%"}, {"frequency_cm-1": 411, "symmetry": "A (∥ c)", "relative_intensity": 1, "raman_active": true, "kinetic_energy": "O 81%"}, {"frequency_cm-1": 433, "symmetry": "E (⊥ c)", "relative_intensity": 10, "raman_active": true, "kinetic_energy": "O 95%"}, {"frequency_cm-1": 474, "symmetry": "A (∥ c)", "relative_intensity": 0, "raman_active": true, "kinetic_energy": "O 98%"}, {"frequency_cm-1": 518, "symmetry": "E (⊥ c)", "relative_intensity": 11, "raman_active": true, "kinetic_energy": "O 98%", "motion": "stretches Co–O"}, {"frequency_cm-1": 537, "symmetry": "A (∥ c)", "relative_intensity": 72, "raman_active": true, "kinetic_energy": "O 81%, Co 17%", "motion": "stretches Co–O"}, {"frequency_cm-1": 561, "symmetry": "A (∥ c)", "relative_intensity": 47, "raman_active": true, "kinetic_energy": "O 92%", "motion": "stretches Rh–O"}, {"frequency_cm-1": 569, "symmetry": "E (⊥ c)", "relative_intensity": 55, "raman_active": true, "kinetic_energy": "O 93%", "motion": "stretches Co–O"}, {"frequency_cm-1": 585, "symmetry": "A (∥ c)", "relative_intensity": 2, "raman_active": true, "kinetic_energy": "O 98%", "motion": "stretches Rh–O and Co–O"}, {"frequency_cm-1": 598, "symmetry": "E (⊥ c)", "relative_intensity": 25, "raman_active": true, "kinetic_energy": "O 90%", "motion": "stretches Co–O"}, {"frequency_cm-1": 610, "symmetry": "E (⊥ c)", "relative_intensity": 100, "raman_active": true, "kinetic_energy": "O 88%", "motion": "stretches Rh–O"}, {"frequency_cm-1": 613, "symmetry": "A (∥ c)", "relative_intensity": 9, "raman_active": true, "kinetic_energy": "O 96%", "motion": "stretches Co–O"}]}, "ground_state": {"method": "r²SCAN+U", "program": "dft", "energy_above_hull_meV_per_atom": 76, "magnetic_order": "ferromagnetic"}, "notes_on_the_results": {"notes": ["The Born charges, as means over directions and each element's atoms, are 2.15 for Co, 3.42 for Pd, 0.44 for Rh and −1.36 for O. A line's dipole needn't follow from the mean Born charges, since their principal values run from 2.62 to 5.01 for Pd, from −0.50 to 0.91 for Rh and from −2.60 to −0.24 for O."]}, "run_times": {"this_property": ["r²SCAN+U finite-difference Γ-point phonons with their ground state (10 atoms, 6×6×6 k-mesh, spin-polarised): 6.2 min on 16 vCPUs (Intel Xeon).", "r²SCAN+U single point with Berry-phase polarisation, 21 runs (10 atoms, 8×8×8 k-mesh, spin-polarised): 16 to 83 s each on 16 vCPUs (Intel Xeon), summing to 17 min.", "HSE06 single point (10 atoms, 98 k-points, spin-polarised): 1.7 min on 16 vCPUs (Intel Xeon).", "HSE06 DFPT permittivity and Born charges with their ground state (10 atoms, 98 k-points, further k-points of its own for the field's response, spin-polarised): 9.9 min on 16 vCPUs (Intel Xeon).", "Together these used 9.3 vCPU-hours."]}}